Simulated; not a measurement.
{"formula": "Ti2MoNi9", "space_group": "P4/mmm", "property": "Bader charges", "method": {"name": "r²SCAN, with Bader's analysis of the density", "program": "our DFT code", "known_error": "In our tests on over 100 crystals, our DFT code's and VASP's mean charges of an element differed by 0.01 e in the median, and by about 0.3 e at most, in perchlorates, where our DFT code's match a calculation with all the electrons."}, "notes": ["Sites are numbered by element in the order of the structure's list, and are given only where an element's atoms differ by 0.05 e or more.", "A Bader charge is not an oxidation state: in a salt it's usually smaller, and in an alloy it also counts how the atoms share the space.", "Our own script averages the atoms' charges, and gives any maximum of the density on a bond between two like atoms of a non-metal or metalloid to those atoms.", "Electrons between the atoms, as in an electride, count as an atom's unless the density has a maximum there.", "The remaining notes are on the crystal's structure and ground state.", "r²SCAN can give a metal moments that are too large, or that the real one lacks, and can choose the wrong order."], "caution": "The crystal's structure or ground state is in some doubt; see the notes after the results.", "structure": {"cell": {"a": 3.583, "c": 10.775}, "sites": [["Ti", "2g", 0, 0, 0.335], ["Mo", "1a", 0, 0, 0], ["Ni", "1c", 0.5, 0.5, 0], ["Ni", "2e", 0, 0.5, 0.5], ["Ni", "2h", 0.5, 0.5, 0.3344], ["Ni", "4i", 0, 0.5, 0.1687]], "relaxed_in": "r²SCAN", "starting_structure": "a calculated one from the Alexandria database"}, "values": {"mean_charges_e": {"Ti": 1.46, "Mo": 0.69, "Ni": -0.4}, "charges_of_unlike_sites_e": {"Ni1": -0.25, "Ni2": -0.49, "Ni3": -0.47, "Ni4": -0.36}, "mean_basin_volumes_Å3": {"Ti": 8.8, "Mo": 13.2, "Ni": 11.9}}, "ground_state": {"method": "r²SCAN", "program": "our DFT code", "energy_above_hull_meV_per_atom": 91, "magnetic_order": "ferromagnetic", "kind_of_order_is_decided_in_this_method": false}, "notes_on_the_results": {"notes": ["The remaining notes are on the crystal's structure and ground state.", "The magnetic order is undecided, since the lowest states are too close to rank with confidence."]}, "run_times": {"this_property": ["Our DFT code, r²SCAN single point with Bader charges (12 atoms, 784 k-points, spin-polarised): 1.7 min on 16 vCPUs (Intel Xeon)."]}}